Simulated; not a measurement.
{"formula": "SrMg2Rh", "space_group": "Cmcm", "property": "relaxed structure and formation energy", "method": {"name": "r²SCAN", "program": "dft", "known_error": "On alloys and other crystals with few anions or none in our tests, it missed measured formation enthalpies by 0.05 eV per atom and volumes by 1.5% on average. Its competing phases and elements may have used one too. Put on one zero, their energies agreed within 0.13 meV per atom in nine of ten, but about one magnetic run in fifty ended in another state."}, "notes": ["A learned potential took the relaxation's first steps, and DFT finished it. No distortion of lower symmetry was looked for, except any that an order of spins or orbitals brings, so the crystal may be unstable against one.", "The hull is built from a list of measured and predicted phases of these elements, in the same method. Most of those were relaxed by a learned potential and then loosely by DFT, which in a few left the potential's cell as it was.", "In our tests the cohesive energies of 22 transition metals missed by 0.4 eV per atom on average, and a compound carries its elements' errors in proportion.", "The states at the Fermi level are averaged over about 0.1 eV.", "The formation energy is relative to fcc Sr (ferromagnetic in r²SCAN, unlike the real metal; the moments lower it by about 8 meV per atom), hcp Mg and fcc Rh.", "Our list of phases has no other structure of this formula, so none was compared."], "structure": {"cell": {"a": 4.334, "b": 11.247, "c": 8.034}, "sites": [["Sr", "4c", 0, 0.0522, 0.25], ["Mg", "8f", 0, 0.3283, 0.0632], ["Rh", "4c", 0, 0.7699, 0.25]], "relaxed_in": "r²SCAN", "before_relaxation": {"source": "a calculated one from the Open Quantum Materials Database", "space_group": "Cmcm", "cell": {"a": 4.36, "b": 11.214, "c": 8.026}, "sites": [["Sr", "4c", 0, 0.0537, 0.25], ["Mg", "8f", 0, 0.3316, 0.0617], ["Rh", "4c", 0, 0.7717, 0.25]]}}, "values": {"formation_energy_eV_per_atom": -0.328, "energy_above_hull_meV_per_atom": 0, "cohesive_energy_eV_per_atom": 2.99, "band_gap_eV": 0.0, "states_at_fermi_level_per_eV_per_atom": 0.48, "unenhanced_sommerfeld_coefficient_mJ_per_K2_per_mol_of_atoms": 1.14, "density_g_per_cm3": 4.06, "volume_Å3_per_atom": 24.48, "magnetic_order": "none", "dimensions_of_bonding": 3, "is_polar": false, "nearest_neighbours_Å": {"Mg–Rh": 2.72, "Sr–Rh": 3.17}, "neighbours": {"Sr": "3 Rh (1 at 3.17 and 2 at 3.27 Å) and 10 Mg (2 at 3.45, 4 at 3.58 and 4 at 3.65 Å)", "Mg": "3 Rh (2 at 2.72 and 1 at 2.75 Å), 3 Mg (2 at 2.97 and 1 at 3.00 Å) and 5 Sr (1 at 3.45, 2 at 3.58 and 2 at 3.65 Å)", "Rh": "6 Mg (4 at 2.72 and 2 at 2.75 Å) and 3 Sr (1 at 3.17 and 2 at 3.27 Å)"}, "lowest_mixture_of_other_formulas": [{"formula": "Mg2Rh", "space_group": "I4/mmm", "share_of_atoms": 0.643, "formation_energy_eV_per_atom": -0.429, "structure_is_from": "the Materials Project"}, {"formula": "Sr6Rh", "space_group": "Pnma", "share_of_atoms": 0.25, "formation_energy_eV_per_atom": -0.149, "structure_is_from": "Alexandria"}, {"formula": "SrMg2", "space_group": "P6_3/mmc", "share_of_atoms": 0.107, "formation_energy_eV_per_atom": -0.111, "structure_is_from": "the Materials Project"}], "energy_above_that_mixture_meV_per_atom": -3}, "notes_on_the_results": {"notes": ["The relaxed crystal is itself among the listed phases, one from OQMD.", "No lower state came from starting with parallel or opposed spins. The first, coarse run had moments, which died in the relaxation."]}, "run_times": {"relaxation_and_ground_state": ["The learned potential PET-MAD, first guess at the structure, which DFT may not use (8 atoms): 11 s on 4 vCPUs (Intel Xeon).", "r²SCAN single point, 6 runs (8 atoms): from 13 s (192 k-points, light settings) to 32 s (192 k-points, spin-polarised, light settings) on 4 vCPUs (AMD EPYC), summing to 2.2 min.", "r²SCAN single point, 4 runs (16 atoms, 96 k-points, spin-polarised, light settings): 9 to 15 s each on 16 vCPUs (AMD EPYC), summing to 54 s.", "r²SCAN relaxation, 3 runs (8 atoms): from 11 s (432 k-points, 4 steps) to 25 s (240 k-points, spin-polarised, 5 steps) on 16 vCPUs (AMD EPYC), summing to 57 s.", "r²SCAN single point with band energies (8 atoms, 240 k-points, bands at 193 k-points): 12 s on 16 vCPUs (AMD EPYC).", "Together these used 42 vCPU-minutes."]}}